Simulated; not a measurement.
{"formula": "BaCaGa4O8", "space_group": "Imm2", "property": "point defect", "of": {"defect": "Ba vacancy"}, "method": {"name": "r²SCAN supercell at one k-point, searched from several starting structures in PBEsol, corrected for its size, and set against HSE06's band edges", "program": "VASP 6.6.1, with our DFT code for the band edges and the permittivity, and pydefect 0.10.1 for the correction"}, "notes": ["Charges from +2 to −2 were calculated, in a supercell of 56 atoms whose images lie 9.7 Å apart. There, at one mean-value k-point, away from Γ, VASP relaxed 32 defect structures with PBEsol, and then, with r²SCAN, the best at each charge that the defect held. A relaxation stops, often at its first step in the second functional, once it is predicted to gain under 4 meV more in the first or 8 meV in the second, and that gain is counted. One that runs out of steps may have up to 50 meV left. The size correction (after Kumagai and Oba) uses a static permittivity of 10.9 to 11.9 by axis.", "Only the nearest neighbours are listed, so longer bonds may be left out.", "The remaining notes are on the crystal's structure and ground state.", "The gap in r²SCAN is typically 20 to 30% too narrow, by our tests."], "caution": "Some of these results are doubtful; see the notes after them.", "structure": {"cell": {"a": 8.235, "b": 9.185, "c": 5.159}, "sites": [["Ba", "2a", 0, 0, 0], ["Ca", "2b", 0, 0.5, 0.4207], ["Ga", "8e", 0.2084, 0.3325, 0.9495], ["O", "4c", 0.1925, 0, 0.5633], ["O", "4d", 0, 0.3262, 0.0786], ["O", "8e", 0.2047, 0.3345, 0.5918]], "relaxed_in": "r²SCAN", "starting_structure": "a measured one from the Crystallography Open Database"}, "values": {"stable_charges": null, "transition_levels": null, "formation_energy_with_fermi_level_at_valence_band_top_eV": null, "formation_energy_with_fermi_level_in_mid_gap_eV": null}, "ground_state": {"method": "r²SCAN", "program": "our DFT code", "energy_above_hull_meV_per_atom": 0, "magnetic_order": "none"}, "notes_on_the_results": {"notes": ["The band edges are HSE06's, by our DFT code, 4.9 eV apart. Aligned by the mean electrostatic potential, HSE06's valence-band top lies 0.77 eV below r²SCAN's, and its conduction-band bottom 0.34 eV above r²SCAN's, whose gap is 3.81 eV with the supercell's settings. Unless it is said below, a deep level stays put while those edges move, so its depth changes by that edge's shift.", "The defect's levels aren't settled, since at a charge of +2 and 0 the whole cell rearranged. Started from the same rearrangement, the perfect supercell gains nothing that matters in PBEsol, so the rearrangement is the defect's own, and reaches too far for this cell.", "The study goes on without counting those runs of the defect, so none of the numbers below is settled. As the Fermi level rises through the gap, the defect's charge goes from +1 to −1, then −2. (+1/−1) isn't settled: at a charge of 0, a state that holds its hole may be missing. The charge of +1 may not be stable at all, since the state at a charge of 0 may lie lower. (−1/−2) lies 1.75 eV above the valence-band top and 3.17 eV below the conduction-band bottom: its hole traps itself on a single O (one with 1 Ba and 2 Ga neighbours). That comes from the closed shell's own orbital, counted from the band edge, which avoids the self-interaction that spreads such a carrier. This level moves with that edge, so HSE06's shift is no part of its depth.", "At a charge of −2, its 10 nearest O (at first 2.75 to 3.31 Å away) move about 0.15 Å outwards. At a charge of +1, with one unpaired electron and 94% of the atoms' spin on two O, one O atom nearby moves 1.6 Å, and then has 1 O at 1.36 Å. At a charge of −1 the defect has the trapped hole. 77% of its orbital is on one O, with 13% in all on two more O nearby. The first O's 2 bonds to Ga, of 1.81 Å, lengthen by 0.09 Å, and its bond to Ba, of 3.04 Å, shortens by 0.06 Å. The O moves 0.18 Å relative to those neighbours.", "Formation energy, not settled: 2.41 eV with the Fermi level in mid-gap (4.84 eV at the valence-band top and −2.52 eV at the conduction-band bottom), under the conditions of growth that favour the defect most, with a chemical potential, counted from the element at 0 K, of −5.78 eV for Ba, in equilibrium with O₂ gas at 1000 K and 1 bar and solid CaGa₄O₇ from the Materials Project. Under the conditions that favour it least, it costs 3.19 eV more. Where the energy is below zero, the defect would form until it had moved the Fermi level.", "At a charge of −1 the defect can capture an electron from the conduction-band bottom, which frees 3.17 eV. Its luminescence isn't settled, since its levels aren't, so these numbers are only for information. The atoms then move, by 3.2 amu^½ Å in mass-weighted distance, and give 1.14 eV to phonons, so the emission peaks at 2.03 eV. Of that relaxation, 0.40 eV is the correction for the cell's size, mostly for the ions' polarisation beyond it. The motion and its forces are only those within the cell. By the forces that set off that motion, the phonons' mean energy is 53 meV, and so the Huang–Rhys factor is 21. That makes the band 0.58 eV wide at half its height in the cold, and 0.66 eV at 300 K. The two states' parabolas cross 0.90 eV up, which is the classical barrier to capture without light. Any error in HSE06's gap passes into these energies.", "At a charge of +2 and 0 at least one starting structure didn't settle, or rearranged the whole cell, and is left out. At a charge of 0 or above, the vacancy's holes can bond the anions around it in many ways. So further starting structures brought those anions together, or moved one towards the empty site. The most promising new structures, if any, were also relaxed in r²SCAN, and count where it finds them clearly lower. A still lower one isn't ruled out.", "These further numbers aren't settled. States at a charge of +2 and 0 aren't counted, since the whole cell rearranged. If they are counted, then by r²SCAN's own states, at +2, +1, 0 and −2, without the trapped one, (+2/0) lies 0.75 eV above the valence-band top, and (0/−2) lies 0.97 eV above the valence-band top."], "on_the_method": {"known_error": "This sort of defect wasn't checked systematically, but donors' levels deeper than 0.1 eV were 0.4 eV from measured ones on average, and anion vacancies' 0.6 eV; formation energies were 0.5 eV off for Schottky and Frenkel pairs, nearly all in halides, and a like calculation of neutral oxygen vacancies was 0.8 eV off."}}, "run_times": {"this_property": ["Our DFT code, r²SCAN single point (14 atoms, 45 k-points): 12 s on 4 vCPUs (Intel Xeon).", "Our DFT code, HSE06 single point with band energies (14 atoms, 32 k-points, bands at 1 k-point): 92 s on 16 vCPUs (Intel Xeon).", "Our DFT code, r²SCAN single point with band energies (14 atoms, 144 k-points, bands at 4 k-points): 12 s on 4 vCPUs (AMD EPYC).", "Our DFT code, r²SCAN DFPT Γ-point phonons, permittivity and Born charges with their ground state (14 atoms, 45 k-points, further k-points of its own for the field's response): 32 s on 16 vCPUs (AMD EPYC).", "pydefect, finite-size charge corrections, 35 runs: 2 to 3 s each on 4 vCPUs, summing to 79 s.", "Its runs, timed or not, include those on the perfect crystal, and any on an element, but not those behind its hull of competing phases."]}}